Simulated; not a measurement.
{"formula": "NbS4", "space_group": "C2/c", "property": "Seebeck coefficient against doping and temperature", "of": {"carriers": "electrons"}, "method": {"name": "Boltzmann equation at a constant relaxation time, on HSE06's bands with spin–orbit coupling, as our own script fitted them to its levels and r²SCAN's", "program": "The DFT code and BoltzTraP2 26.3.1"}, "notes": ["BoltzTraP2 interpolated the bands from 629 k-points that symmetry leaves distinct, and misses further points near the edges by about 7 meV.", "Each mass is that of one parabolic band with as many electrons and the same conductivity or Seebeck coefficient.", "The values without an axis are for grains of all orientations side by side. In so low a symmetry the axes are the conductivity's principal ones, which are found anew at each doping and temperature.", "While one sign of carrier conducts, the coefficient depends on how the relaxation time changes with energy, and not on its length. The second set of values has scattering in proportion to the density of states, which in doped crystals missed measurements by more, nearly always falling short, and sometimes had the wrong sign.", "The highest power factor is sought among the dopings of 10¹⁷ to 10²¹ per cm³ that give the coefficient the carriers' own sign, and leave the Fermi level within 0.5 eV of the gap.", "Doping only moves the Fermi level in the static crystal's bands, which is crude at 10²¹ per cm³. Phonon drag and polarons are left out, and whether the crystal can be so doped or so heated isn't calculated."], "caution": "Some of these results are doubtful; see the notes after them.", "values": {"seebeck_coefficient_microvolt_per_K": null}, "structure": {"cell": {"a": 13.261, "b": 10.491, "c": 7.012, "beta": 112.78}, "sites": [["Nb", "8f", 0.133, 0.2516, 0.3828], ["S", "8f", 0.0114, 0.1539, 0.019], ["S", "8f", 0.03, 0.3488, 0.0361], ["S", "8f", 0.2265, 0.3099, 0.7564], ["S", "8f", 0.2474, 0.4407, 0.5558]], "relaxed_in": "r²SCAN+rVV10", "starting_structure": "a guess, made by putting other elements into another crystal's structure, and relaxing or resizing it with learned potentials"}, "ground_state": {"method": "r²SCAN+rVV10", "program": "dft", "energy_above_hull_meV_per_atom": 16, "magnetic_order": "none"}, "notes_on_the_results": {"notes": ["The fit to HSE06's levels misses by more than our check allows. So the figures are only a guide, and aren't counted as this crystal's values.", "The bands are r²SCAN's, corrected by a fit to HSE06's own levels at 60 k-points. Near the edges the fit misses a point that is left out of it by about 54 meV, on average.", "The bands have a gap of 1.61 eV, against a gap of 1.11 eV in r²SCAN with spin–orbit coupling.", "Within 0.3 eV of their bottom, the conduction bands have minima at Γ (one valley), at the zone-boundary point k = (1, 0, 0) (one valley, 0.04 eV higher) and at the zone-boundary point k = (1, 0, 0) (one valley, 0.21 eV higher). Here k is in the reciprocal axes of the conventional cell. Near the conduction band's bottom the fit misses one of HSE06's own levels by 129 meV, so a valley there may be only the fit's, and the electrons' masses and coefficients may be well off. Valleys with a barrier of under 15 meV between them count as one.", "The undoped values hang on the gap, and the coefficient above all on the assumption that electrons and holes have the same relaxation time. At 900 K they hold only for a perfect crystal, since a real one's defects can outnumber so few carriers. At 900 K the coefficient can be tens of μV/K off, since the sums count no state over 18 kT from the Fermi level. At 300 and 600 K the gap is too wide for the sums to give them.", "The remaining notes are on the crystal's structure and ground state.", "Learned potentials relaxed some other structures of this formula and put them higher, and DFT didn't calculate them, so one may still be lower.", "At its size, the gap in r²SCAN+rVV10 is typically 20 to 40% too narrow, by our tests, and can be under half the real one."], "on_the_method": {"known_error": "In our only tests with gaps over 1 eV in r²SCAN, on three oxides and TiCoSb, whose gaps reach 2.2 eV, it fell short of all 14 measured coefficients, typically by a third."}}, "run_times": {"this_property": ["r²SCAN single point (20 atoms, 24 k-points): 9 s on 4 vCPUs (AMD EPYC).", "r²SCAN single point (20 atoms, 96 k-points): 10 s on 16 vCPUs (AMD EPYC).", "r²SCAN single point with band energies, 2 runs (20 atoms, 24 k-points): 12 s (bands at 68 k-points) and 13 s (bands at 54 k-points) on 16 vCPUs (AMD EPYC).", "r²SCAN single point with band energies (20 atoms, 24 k-points, bands at 15 k-points): 16 s on 4 vCPUs (AMD EPYC).", "r²SCAN+SOC single point with band energies, 13 runs (20 atoms, 24 k-points): from 16 s (bands at 6 k-points) to 93 s (bands at 88 k-points) on 16 vCPUs (AMD EPYC), summing to 11 min.", "Gaussian-process model of a hybrid's correction to the bands, 5 runs: 4 to 5 s each on 4 vCPUs (AMD EPYC), summing to 23 s.", "HSE06+SOC single point with band energies, 5 runs (20 atoms, 12 k-points, light settings): from 84 s (bands at 9 k-points) to 3.4 min (bands at 12 k-points) on 32 vCPUs (AMD EPYC), summing to 13 min.", "BoltzTraP2, band interpolation and Boltzmann transport (20 atoms, 10 bands, 629 irreducible k-points): 20 s on 4 vCPUs (AMD EPYC).", "BoltzTraP2, band interpolation and search for valleys (20 atoms, 10 bands, 629 irreducible k-points): 17 s on 4 vCPUs (AMD EPYC).", "Together these used 10 vCPU-hours."]}}